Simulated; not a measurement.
{"formula": "Rb2NaZnAs2", "space_group": "Ibam", "property": "relaxed structure and formation energy", "method": {"name": "r²SCAN+rVV10", "program": "dft", "known_error": "On compounds with a large volume per atom in our tests, it missed measured formation enthalpies by 0.06 eV per atom and volumes by 1.7% on average. Its competing phases and elements may have used any of our builds. Put on one zero, their energies agreed within 0.13 meV per atom in nine of ten, but about one magnetic run in fifty ended in another state."}, "notes": ["A learned potential took the relaxation's first steps, and DFT finished it. No distortion of lower symmetry was looked for, except any that an order of spins or orbitals brings, so the crystal may be unstable against one.", "The hull is built from a list of measured and predicted phases of these elements, in the same method. Most of those were relaxed by a learned potential and then loosely by DFT, which in a few left the potential's cell as it was.", "The states at the Fermi level are averaged over about 0.1 eV.", "The formation energy is relative to bcc Rb, bcc Na, hcp Zn and grey As.", "Our list of phases has no other structure of this formula, so none was compared."], "caution": "Some of these results are doubtful; see the notes after them.", "structure": {"cell": {"a": 6.817, "b": 15.316, "c": 6.574}, "sites": [["Rb", "8j", 0.2398, 0.1722, 0], ["Na", "4a", 0, 0, 0.25], ["Zn", "4b", 0.5, 0, 0.25], ["As", "8j", 0.2063, 0.4102, 0]], "relaxed_in": "r²SCAN+rVV10", "before_relaxation": {"source": "a calculated one from the Alexandria database", "space_group": "Ibam", "cell": {"a": 6.94, "b": 15.694, "c": 6.691}, "sites": [["Rb", "8j", 0.2442, 0.1705, 0], ["Na", "4a", 0, 0, 0.25], ["Zn", "4b", 0.5, 0, 0.25], ["As", "8j", 0.2057, 0.4109, 0]]}}, "values": {"formation_energy_eV_per_atom": -0.486, "energy_above_hull_meV_per_atom": 76, "cohesive_energy_eV_per_atom": 2.25, "band_gap_eV": 0.0, "states_at_fermi_level_per_eV_per_atom": 0.47, "unenhanced_sommerfeld_coefficient_mJ_per_K2_per_mol_of_atoms": 1.1, "density_g_per_cm3": 3.96, "volume_Å3_per_atom": 28.6, "magnetic_order": "ferromagnetic", "kind_of_order_is_decided_in_this_method": false, "net_moment_μB_per_formula_unit": 0.82, "dimensions_of_bonding": 3, "is_polar": false, "nearest_neighbours_Å": {"Zn–As": 2.56, "Na–As": 2.93, "Rb–As": 3.42}, "neighbours": {"Rb": "5 As at 3.42 to 3.85 Å, 2 Na at 3.51 Å and 2 Zn at 3.58 Å [1 more As at 4.03 Å]", "Na": "4 As at 2.93 Å [NaAs₄ tetrahedron, angles 94 to 124°]", "Zn": "4 As at 2.56 Å [ZnAs₄ tetrahedron, angles 100 to 115°]", "As": "2 Zn at 2.56 Å (80° apart), 2 Na at 2.93 Å and 5 Rb at 3.42 to 3.85 Å"}, "shortest_distances_of_other_pairs_Å": {"Na–Na": 3.29, "Zn–Zn": 3.29, "Na–Zn": 3.41}, "lowest_mixture_of_other_formulas": [{"formula": "RbZnAs", "space_group": "P6_3/mmc", "share_of_atoms": 0.417, "formation_energy_eV_per_atom": -0.569, "structure_is_by_analogy": true}, {"formula": "Na3As", "space_group": "P6_3/mmc", "share_of_atoms": 0.222, "formation_energy_eV_per_atom": -0.544, "structure_is_from": "the Materials Project"}, {"formula": "Rb4ZnAs2", "space_group": "R-3m", "share_of_atoms": 0.194, "formation_energy_eV_per_atom": -0.553, "structure_is_by_analogy": true}, {"formula": "RbAs", "space_group": "P2_12_12_1", "share_of_atoms": 0.167, "formation_energy_eV_per_atom": -0.577, "structure_is_from": "the Materials Project"}], "energy_above_that_mixture_meV_per_atom": 76}, "notes_on_the_results": {"notes": ["Through its 4 As, Na shares edges with 2 Na and 2 Zn, and corners with 4 Zn. Through its 4 As, Zn shares edges with 2 Na and 2 Zn, and corners with 4 Na. That count leaves out Rb.", "The magnetic order is undecided, since the lowest states are too close to rank with confidence. DFT often gives a metal weak moments that the real one lacks, so this one's may not be real."]}, "run_times": {"relaxation_and_ground_state": ["The learned potential PET-MAD, first guess at the structure, which DFT may not use (12 atoms): 10 s on 4 vCPUs (Intel Xeon).", "r²SCAN+rVV10 single point, 2 runs (12 atoms): 17 s (120 k-points, light settings) and 18 s (32 k-points, spin-polarised) on 4 vCPUs (Intel Xeon).", "r²SCAN+rVV10 single point, 15 runs (spin-polarised): from 8 s (12 atoms, 120 k-points, light settings) to 74 s (24 atoms, 64 k-points, light settings) on 16 vCPUs (Intel Xeon), summing to 6.3 min.", "r²SCAN+rVV10 relaxation (12 atoms, 120 k-points, spin-polarised, 5 steps): 22 s on 16 vCPUs (Intel Xeon).", "r²SCAN+rVV10 single point with band energies, 2 runs (12 atoms, 256 k-points, spin-polarised): 19 s (bands at 8 k-points) and 1.9 min (bands at 115 k-points) on 16 vCPUs (Intel Xeon).", "Together these used 2.4 vCPU-hours."]}}